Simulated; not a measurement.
{"formula": "Co(SO4)2", "space_group": "C2/m", "property": "magnetic ground state among collinear orders", "method": {"name": "r²SCAN+U+rVV10 (U = 2.3 eV on Co)", "program": "dft", "known_error": "On oxides and halides with a U in our tests, it told rightly whether a magnet has a net moment or is an antiferromagnet in 158 of 184, missed measured ordered moments by 0.3 μB on average, and gave an order to 10 of 11 that really have none. Its competing phases and elements may have used one too. Put on one zero, their energies agreed within 0.13 meV per atom in nine of ten, but about one magnetic run in fifty ended in another state."}, "notes": ["The moments are spins alone, and a site's is that within a sphere whose radius is about 0.4 of its atom's shortest bond.", "In our tests on oxides, the gap in r²SCAN with a U missed measured ones by 0.5 eV on average, and was about as often too wide as too narrow."], "caution": "Some of these results are doubtful; see the notes after them.", "values": {"magnetic_order": "antiferromagnetic", "kind_of_order_is_decided_in_this_method": true, "net_moment_μB_per_formula_unit": 0.0, "site_moments_μB": {"Co": [1.2, -1.2]}, "list_of_orders": [{"order": "the ground state's order (spins opposed in all of the Co–Co pairs at 4.43 Å and none at 5.65 Å)", "energy_meV_per_magnetic_atom": -8.1}, {"order": "spins opposed in all of the Co–Co pairs at 4.43 Å and half at 5.65 Å", "energy_meV_per_magnetic_atom": -8.1}, {"order": "spins opposed in all of the Co–Co pairs at 4.43 Å and all at 5.65 Å", "energy_meV_per_magnetic_atom": -8.0}, {"order": "spins opposed in none of the Co–Co pairs at 4.43 Å and half at 5.65 Å", "energy_meV_per_magnetic_atom": 0.0}, {"order": "parallel spins", "energy_meV_per_magnetic_atom": 0}]}, "structure": {"cell": {"a": 9.057, "b": 6.749, "c": 4.431, "beta": 99.01}, "sites": [["Co", "2a", 0, 0, 0], ["S", "4i", 0.195, 0, 0.6532], ["O", "4i", 0.1683, 0, 0.3095], ["O", "4i", 0.3521, 0, 0.7473], ["O", "8j", 0.1101, 0.1693, 0.7747]], "relaxed_in": "r²SCAN+U+rVV10 (U = 2.3 eV on Co)", "starting_structure": "a calculated one from the Alexandria database"}, "ground_state": {"method": "r²SCAN+U+rVV10", "program": "dft", "energy_above_hull_meV_per_atom": 150}, "notes_on_the_results": {"notes": ["By their coarse meshes of k-points, the list's energies can be several meV off.", "The crystal's relaxation moved far from the starting structure.", "Spins are opposed in all of the Co–Co pairs at 4.43 Å and in none at 5.65 Å. The spins form alternating (001) layers, 4.4 Å apart.", "This is the lowest state found from 11 collinear starts. The list's distances and energies, per Co, are from rougher runs with fewer k-points, on the structure relaxed from parallel spins. With the two compared states relaxed and with the full k-points, this state lies 8.2 meV per Co below parallel spins. The list leaves out further states, from 0.0 up.", "The electrons with a U may settle in several states, and this is the lowest that a search found in this cell. A run that starts from free atoms' orbitals, with high parallel spins, ends instead in another insulating state with moments of 2.5 μB. That lies 39 meV per atom above the lowest state that a search of the orbitals finds, with both on a starting guess that a learned potential had relaxed and DFT hadn't."]}}